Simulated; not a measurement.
{"formula": "C9H12Cu2N8O3", "space_group": "P-1", "property": "band gap and magnetic moments under pressure", "method": {"name": "r²SCAN+rVV10, from cells of slightly less and more volume with the shape and atoms relaxed, at 0 K", "program": "dft", "known_error": "In our tests of r²SCAN on nine mostly stiff crystals without moments, the gap's dE/d ln V was on average 1.0 eV from the measured one and its dE/dP 7 meV per GPa, though a soft crystal's error per GPa can be many times that, and those tests say nothing of a magnet's slopes."}, "notes": ["The remaining notes are on the crystal's structure and ground state.", "r²SCAN binds monovalent Cu in oxides too weakly against divalent Cu and the metal, by about 0.1 eV for each Cu atom in our test against measurement. So it makes Cu₂O unstable against CuO and Cu, though the real one is stable.", "Without a U, the gap in r²SCAN+rVV10 of a compound with moments on an open d shell can be several times too narrow.", "r²SCAN+rVV10 can choose the wrong magnetic order, or give one to a crystal that really has none."], "values": {"gap_slope_with_pressure_meV_per_GPa": null, "gap_slope_with_log_volume_eV": null, "least_direct_gap_slope_with_log_volume_eV": null, "log_moment_slope_with_log_volume": null, "hydrostatic_bulk_modulus_GPa": null}, "structure": {"cell": {"a": 7.957, "b": 8.503, "c": 10.562, "alpha": 75.62, "beta": 77.94, "gamma": 76.3}, "sites": [["Cu", "2i", 0.0175, 0.1275, 0.3394], ["Cu", "2i", 0.4193, 0.9771, 0.1619], ["C", "2i", -0.002, 0.7585, 0.1411], ["C", "2i", 0.0866, 0.8662, 0.1873], ["C", "2i", 0.1663, 0.577, 0.8846], ["C", "2i", 0.2061, 0.3654, 0.3428], ["C", "2i", 0.3249, 0.8191, 0.4768], ["C", "2i", 0.342, 0.2132, 0.3186], ["C", "2i", 0.3411, 0.318, 0.9318], ["C", "2i", 0.427, 0.3485, 0.6075], ["C", "2i", 0.5039, 0.2524, 0.2226], ["O", "2i", 0.0097, 0.9199, 0.2903], ["O", "2i", 0.2298, 0.897, 0.1179], ["O", "2i", 0.261, 0.1203, 0.2635], ["N", "2i", 0.0487, 0.3054, 0.4214], ["N", "2i", 0.0746, 0.6943, 0.8343], ["N", "2i", 0.2151, 0.8799, 0.5528], ["N", "2i", 0.2699, 0.462, 0.953], ["N", "2i", 0.3013, 0.4527, 0.6114], ["N", "2i", 0.4122, 0.1809, 0.9289], ["N", "2i", 0.3989, 0.9029, 0.8189], ["N", "2i", 0.4397, 0.7739, 0.3809], ["H", "2i", 0.0623, 0.6046, 0.5828], ["H", "2i", 0.0623, 0.256, 0.5181], ["H", "2i", 0.0999, 0.2911, 0.7803], ["H", "2i", 0.0668, 0.1667, 0.942], ["H", "2i", 0.0942, 0.6592, 0.1044], ["H", "2i", 0.1718, 0.4368, 0.2475], ["H", "2i", 0.2527, 0.4425, 0.3917], ["H", "2i", 0.3188, 0.9703, 0.7524], ["H", "2i", 0.3212, 0.8795, 0.9089], ["H", "2i", 0.3803, 0.1396, 0.414], ["H", "2i", 0.415, 0.6962, 0.7329], ["H", "2i", 0.4652, 0.3416, 0.1348]], "relaxed_in": "r²SCAN+rVV10", "starting_structure": "a measured one from the Crystallography Open Database"}, "ground_state": {"method": "r²SCAN+rVV10", "program": "dft", "energy_above_hull_meV_per_atom": 250, "band_gap_eV": 1.7, "magnetic_order": "ferrimagnetic"}, "notes_on_the_results": {"notes": ["Under pressure the structure rearranges, with atoms moving by up to 0.13 Å, so the numbers that follow may be far off, and don't count as results. With 2% less and more volume (steps of 0.02 in ln V), and the shape and atoms relaxed, in the same magnetic order, the pressure changes by +0.26 and −0.23 GPa, which is a bulk modulus of 12.3 GPa. Each 1% of volume changes a by 0.02%, b by 1.15% and c by 0.19%, and the angles too. The r²SCAN+rVV10 gap changes by −10 meV when squeezed and by +8 meV when stretched, so dE/d ln V is 0.46 eV and dE/dP is −37.8 meV per GPa. The least direct gap changes by −10 meV when squeezed and by +5 meV when stretched, so its dE/d ln V is 0.39 eV and its dE/dP is −31.4 meV per GPa. The integral of the spin density's size, which is 0.06 μB per atom, changes by −0.07% when squeezed and by +0.04% when stretched, so d ln m/d ln V is 0.03.", "The remaining notes are on the crystal's structure and ground state.", "Its volume ends 8% smaller than in the measured structure from which it began. The calculation leaves out thermal and zero-point expansion.", "Its opposed Cu moments are equal, as in an antiferromagnet, and it counts as ferrimagnetic only because no symmetry relates their sites."]}, "run_times": {"this_property": ["r²SCAN+rVV10 relaxation in a fixed cell, 11 runs (68 atoms, 60 k-points, spin-polarised): from 91 s (6 steps) to 9.2 min (9 steps) on 16 vCPUs, summing to 49 min.", "r²SCAN+rVV10 single point with band energies, 3 runs (68 atoms, 60 k-points, spin-polarised): from 42 s (bands at 41 k-points) to 2.1 min (bands at 40 k-points) on 16 vCPUs, summing to 3.9 min.", "Together these used 14 vCPU-hours."]}}